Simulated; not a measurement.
{"formula": "Sr3CaPo4", "space_group": "Cmmm", "property": "refractive index and optical absorption", "method": {"name": "r²SCAN with spin–orbit coupling, by independent particles, with the shift that would give HSE06's gap without the coupling, and without excitons, local fields or phonons", "program": "dft", "known_error": "In our tests it missed 15 measured gaps of compounds of Tl, Pb or Bi by 0.4 eV on average, mostly too low, and eight refractive indices were 4% too high."}, "notes": ["Each transition is smeared by 0.1 eV, which limits how well an onset is placed.", "The remaining notes are on the crystal's structure and ground state.", "Nearly all the compounds of Po from which the hull is built are copies of like elements' compounds, so a missing competing phase is likelier than usual.", "Without spin–orbit coupling, the gap in r²SCAN+rVV10 of a compound of Pb, Bi or Po can be far wider than the real one, as it is in PbTe and Bi₂Te₃.", "With spin–orbit coupling a gap in r²SCAN+rVV10 is usually too narrow, so it needn't be nearer the real one than the gap without."], "caution": "Some of these results are doubtful; see the notes after them.", "values": {"refractive_index_at_long_wavelengths": 2.57, "electronic_permittivity": 6.63, "refractive_index_at_589_nm": 3.01, "birefringence_at_long_wavelengths": 0.001, "birefringence_at_589_nm": 0.006, "abbe_number": null, "onset_of_direct_absorption_at_1_per_μm_eV": 2.03, "onset_above_band_gap_eV": 0.63, "onset_of_direct_absorption_at_10_per_μm_eV": 2.55, "direct_absorption_at_589_nm_per_μm": 1.8, "efficiency_of_an_ideal_solar_cell_0.5_μm_thick_by_direct_absorption_percent": 15.0}, "structure": {"cell": {"a": 9.528, "b": 13.473, "c": 4.763}, "sites": [["Sr", "2a", 0, 0, 0], ["Sr", "4f", 0.25, 0.25, 0.5], ["Ca", "2b", 0.5, 0, 0], ["Po", "4h", 0.2584, 0, 0.5], ["Po", "4i", 0, 0.2542, 0]], "relaxed_in": "r²SCAN+rVV10", "starting_structure": "a guess, made by putting other elements into another crystal's structure, with its cell estimated from like compounds, by learned potentials and a fit to DFT's volumes"}, "ground_state": {"method": "r²SCAN+rVV10", "program": "dft", "energy_above_hull_meV_per_atom": 7, "magnetic_order": "none"}, "notes_on_the_results": {"notes": ["Every transition is moved up by 0.27 eV, which without the coupling would make the least direct gap 2.17 eV, as in HSE06. The coupling narrows r²SCAN's least direct gap by 0.77 eV, to 1.14 eV, which the shift makes 1.40 eV. It narrows r²SCAN's band gap by 0.77 eV, and the same change turns the 2.16 eV in HSE06 into 1.40 eV.", "Direct absorption that is under 1 per μm, but can still matter in a thick piece, begins at the least direct gap of 1.40 eV. The absorption at 589 nm is rough: near that height above the edge, a sum on this k-mesh without the coupling is up to 30% off the converged absorption. The absorption that is given below without the coupling is the converged one.", "The polarisations' onsets lie close together: their spread, from where one reaches 1 per μm to where all do, is 0.01 eV.", "Up to 8 eV, the mean ε₂, smoothed by 0.1 eV, has peaks of 8.7 at 4.7 eV and 8.3 at 5.7 eV.", "Light of 589 nm lies above the direct gap, so the index there is the real part of a complex one, which we haven't tested and which can change fast with the wavelength. The mean index rises by 0.4155 from 656 to 486 nm, for an Abbe number of 4.8, which doesn't count, since the crystal absorbs at or near those wavelengths.", "Sunlight (AM1.5G) offers 32.9 mA/cm² above the band gap of 1.40 eV, of which a film 500 nm thick on a mirror, with no reflection at its front, absorbs 15.1. With only the radiative loss of a perfect absorber with that gap, a film's efficiency would be 15.0%.", "Without the coupling, by the same functional and shift, absorption would reach 1 per μm at 2.73 eV, which is 0.57 eV above its band gap of 2.16 eV; the index at 589 nm would be 2.75; a film's efficiency would be 7.1%."]}, "run_times": {"this_property": ["r²SCAN single point, 2 runs (8 atoms): 12 s (32 k-points) and 26 s (120 k-points) on 4 vCPUs (Intel Xeon).", "r²SCAN single point with band energies, 2 runs (8 atoms, 32 k-points): 22 s (bands at 16 k-points) and 32 s (bands at 64 k-points) on 4 vCPUs (Intel Xeon).", "HSE06 single point with band energies (8 atoms, 45 k-points, bands at 1 k-point): 22 s on 16 vCPUs (Intel Xeon).", "r²SCAN+SOC single point with band energies (8 atoms, 32 k-points, with a search for the band edges over many further k-points): 3.1 min on 16 vCPUs (Intel Xeon).", "r²SCAN+SOC single point with independent-particle optics (8 atoms, 105 k-points, 2,835-point k-mesh for the optics, 144 empty bands): 27 min on 32 vCPUs (AMD EPYC).", "r²SCAN single point with independent-particle optics (8 atoms, 105 k-points, 2,835-point k-mesh for the optics, 72 empty bands): 4.3 min on 16 vCPUs (Intel Xeon).", "r²SCAN single point with independent-particle optics (8 atoms, 54 k-points, 72 empty bands, k·p interpolation between the k-points): 8.3 min on 4 vCPUs (Intel Xeon).", "Together these used 17 vCPU-hours."]}}